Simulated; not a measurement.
{"formula": "ZnAs2", "space_group": "P2_1/c", "property": "relaxed structure and ground state", "method": {"name": "r²SCAN", "program": "VASP 6.6.1", "in_general": "The crystal is relaxed with density functional theory in VASP, a plane-wave PAW code, using r²SCAN, a meta-GGA functional, with spin. DFT starts from a learned potential's guess (PET-MAD or PET-OMat) where that lies near the starting structure, and from the starting structure too where the guess goes far. A few collinear magnetic orders are tried wherever a moment survives, and the relaxation keeps the starting symmetry unless such an order lowers it. All this is at 0 K, for perfectly ordered crystals, without zero-point energy, spin–orbit coupling, a Hubbard U or long-range dispersion forces. VASP gives the energies, forces and stresses, and our own optimiser moves the atoms and the cell, with the stress corrected for the finite cutoff."}, "structure": {"cell": {"a": 9.266, "b": 7.694, "c": 8.026, "beta": 102.51}, "sites": [["Zn", "4e", 0.0814, 0.2492, 0.3942], ["Zn", "4e", 0.3885, 0.5997, 0.2234], ["As", "4e", 0.0669, 0.743, 0.8927], ["As", "4e", 0.2371, 0.5131, 0.4329], ["As", "4e", 0.2441, 0.5074, 0.9362], ["As", "4e", 0.3855, 0.5764, 0.719]], "relaxed_in": "r²SCAN", "starting_structure": "a measured one from the Crystallography Open Database", "before_relaxation": {"space_group": "P2_1/c", "cell": {"a": 9.287, "b": 7.691, "c": 8.01, "beta": 102.28}, "sites": [["Zn", "4e", 0.0809, 0.2479, 0.3957], ["Zn", "4e", 0.3925, 0.5963, 0.2207], ["As", "4e", 0.0691, 0.7468, 0.8919], ["As", "4e", 0.2401, 0.513, 0.4345], ["As", "4e", 0.2414, 0.5082, 0.9368], ["As", "4e", 0.3803, 0.5776, 0.7226]]}}, "values": {"volume_Å3_per_atom": 23.27, "density_g_per_cm3": 5.12, "formation_energy_eV_per_atom": -0.225, "cohesive_energy_eV_per_atom": 2.62, "band_gap_eV": 0.51, "least_direct_gap_eV": 0.51, "magnetic_order": "none"}, "measured": ["Measured at an unlisted temperature: a = 9.287 Å, b = 7.691 Å, c = 8.010 Å and β = 102.28° (Fleet, Acta Crystallographica B 30, 122, 1974; COD 2106677). The relaxed volume is 0.1% smaller. In the measured cell, the relaxed fractional coordinates put every atom within 0.07 Å of its measured place."], "notes_on_the_results": {"notes": ["Relaxed ZnAs₂: space group P2_1/c, 24 atoms in the primitive cell, 23.27 Å³ per atom, 5.12 g/cm³", "Neighbours: Zn1 has 4 As at 2.41 to 2.47 Å [ZnAs₄ tetrahedron]. Zn2 has 4 As (1 at 2.45, 1 at 2.49 and 2 at 2.50 Å) [ZnAs₄ tetrahedron, angles 106 to 124°]. As1 has 2 Zn at 2.41 and 2.42 Å and 2 As at 2.42 and 2.43 Å. As2 has 2 As at 2.43 and 2.46 Å and 2 Zn at 2.47 and 2.50 Å. As3 has 2 As at 2.42 and 2.45 Å and 2 Zn at 2.46 and 2.50 Å. As4 has 2 Zn at 2.45 and 2.49 Å and 2 As at 2.45 and 2.46 Å.", "Formation energy: −0.225 eV per atom, from hcp Zn (space group P6_3/mmc) and black As (space group Cmce, not its usual form).", "Magnetism: no moments survive from a start with parallel spins.", "Band gap (r²SCAN): 0.51 eV, direct, at Γ."]}, "run_times": {"this_calculation": ["The learned potential PET-MAD, first guess at the structure, which DFT may not use (24 atoms): 23 s on 4 vCPUs (AMD EPYC).", "VASP, r²SCAN single point, 3 runs (24 atoms): from 4.8 min (12 k-points, spin-polarised, light settings) to 11 min (40 k-points) on 16 vCPUs (AMD EPYC), summing to 23 min.", "The learned potential PET-OMat, finite-difference Hessian to precondition DFT's relaxation (24 atoms): 9 s on 4 vCPUs (AMD EPYC).", "VASP, r²SCAN relaxation (24 atoms, 3×3×3 k-mesh, 3 steps): 11 min on 16 vCPUs (Intel Xeon).", "VASP, r²SCAN single point with band energies (24 atoms, 40 k-points, bands at 104 k-points): 41 min on 16 vCPUs (AMD EPYC).", "Together these used 20 vCPU-hours."]}}